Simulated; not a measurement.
{"formula": "RbPbPS4", "space_group": "P2_12_12_1", "property": "band gap", "method": {"name": "HSE06, without phonons or spin–orbit coupling, but for the values that name the coupling", "program": "dft", "known_error": "In our tests on 56 compounds of Tl, Pb or Bi, HSE06 without spin–orbit coupling missed the measured gap by 0.5 eV on average, and was usually too wide."}, "notes": ["HSE06's band edges were sought on its k-mesh, at points where the ground state's bands lie at or near their edges, and where its own levels pointed to a narrower gap. So a place that symmetry doesn't fix is usually taken from those bands, and is only rough.", "The change that spin–orbit coupling makes to the gap is from HSE06 made self-consistent with it.", "In our tests on 16 gaps under 4 eV, HSE06 with the coupling was 0.2 eV narrower than measured on average, and it can be 1 eV narrower in an ionic crystal.", "Coordinates of k are in the reciprocal axes of the conventional cell."], "structure": {"cell": {"a": 6.435, "b": 6.712, "c": 17.191}, "sites": [["Rb", "4a", 0.0114, 0.0045, 0.0423], ["Pb", "4a", 0.2117, 0.5262, 0.7302], ["P", "4a", 0.2191, 0.0114, 0.3476], ["S", "4a", 0.0438, 0.5062, 0.0866], ["S", "4a", 0.098, 0.7502, 0.8745], ["S", "4a", 0.1114, 0.2411, 0.8675], ["S", "4a", 0.1511, 0.0336, 0.2304]], "relaxed_in": "r²SCAN+rVV10", "starting_structure": "a measured one from the Crystallography Open Database"}, "values": {"band_gap_eV": 3.21, "gap_type": "indirect", "valence_top_at": "near k = (0.48, 0.23, 0)", "conduction_bottom_at": "zone-boundary point k = (0.5, 0, 0)", "least_direct_gap_eV": 3.32, "least_direct_gap_at": "zone-boundary point k = (0.5, 0, 0)", "band_gap_with_spin_orbit_eV": 2.87, "least_direct_gap_with_spin_orbit_eV": 2.98}, "ground_state": {"method": "r²SCAN+rVV10", "program": "dft", "energy_above_hull_meV_per_atom": 0, "band_gap_eV": 2.7, "band_gap_with_spin_orbit_eV": 2.38, "magnetic_order": "none"}, "notes_on_the_results": {"notes": ["At their nearest, the two edges' k-points lie 0.21 Å⁻¹ apart."]}, "run_times": {"this_property": ["HSE06 single point with band energies (28 atoms, 18 k-points, bands at 7 k-points): 72 s on 32 vCPUs (AMD EPYC).", "HSE06 single point with band energies (28 atoms, 9 k-points, bands at 2 k-points): 60 s on 16 vCPUs (AMD EPYC).", "HSE06+SOC single point with band energies (28 atoms, 9 k-points, bands at 2 k-points): 13 min on 8 vCPUs (AMD EPYC).", "Together these used 2.7 vCPU-hours."]}}